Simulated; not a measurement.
{"material": "amorphous SiO₂/largely crystalline HfO₂ with an oxide layer of Nb, at 3.6×10¹⁴ cations/cm²", "family": "thinner and thicker dipole layers between amorphous silica and largely crystalline hafnia", "design": {"dopant": "Nb", "codopant": null, "share": 50, "cations": 4}, "added_cations_1e14_per_cm2": {"Nb": 3.63}, "method": "Learned potentials made this structure. NEP89 quenched the two films, and PET-MAD relaxed them, and then, with every mass set to 25 u, melted the middle of the stack at 5000 K, held it at 3200 K for 4.5 ps, cooled it to 1400 K in 9 ps and then to 100 K, and relaxed it. r²SCAN at 500 eV (PAW, Γ point, dipole correction) then relaxed it for up to 12 steps, towards 0.12 eV/Å. Atoms tagged 0 stayed where the potentials put them, and those tagged 2 moved as one body. The undoped stacks' and crystalline oxides' values were calculated beforehand in the DFT code, with the same PAW files. A threshold shift is the vacuum step of a blank, which is the same stack with a layer of HfO₂, less this stack's. The blank's layer has as many cations as this one. What HSE06 adds to the blank is taken from a blank with eight. No cell was tested for whether bonds still join the silica to the hafnia.", "check_against_measurements": "At this dose the method failed its check. With La, Al and Y, mean shifts from the blank were 0.165 V off, where predicting no shift gives 0.166, though the three came out in the measured order. From the stack with no layer, which wasn't the check's zero, they were 0.05 V off. The measured values were interpolated or scaled from other doses, and the other elements and quantities are unchecked at this one. No measured shift was compared for Nb.", "limits": "There is no silicon channel, gate metal or fixed charge, and the layer was put at the interface by hand. The potentials have no explicit long-range electrostatics. PET-MAD's energies favour large dipoles more than r²SCAN's do, so it probably exaggerates differences between layers. The slab's free faces can set its gap. The melt's height is fixed by an assumed volume for each oxide, which the added thickness mostly repeats.", "note": "This is one small glass. Its step scatters from glass to glass by 0.6 to 1.2 V, depending on the layer, so only the mean of many is a prediction. A state's shares are as the DFT code divides it among the atoms, and another division would give other shares.", "zero_of_the_shifts": "The blank only adds HfO₂ to HfO₂, which should shift nothing, yet its vacuum step lies 0.21 ± 0.05 V from that of the stack with no layer, for an unknown cause. So the zero of these shifts is unsure by about that much, and those from the blank were mostly more negative than the measured ones.", "threshold_shift_of_all_cells_V": {"mean": -0.245, "standard_error": 0.067, "cells": 128, "mean_from_the_stack_with_no_layer": -0.032}, "r2SCAN": {"vacuum_step_hafnia_less_silica_eV": -0.85, "slab_gap_eV": 3.614, "highest_filled_state_shares": {"O": 0.94, "Si": 0.0, "Hf": 0.06, "Nb": 0.0}, "lowest_empty_state_shares": {"O": 0.33, "Si": 0.0, "Hf": 0.08, "Nb": 0.59}, "threshold_shift_V": -0.072, "largest_force_left_eV_per_angstrom": 0.104, "dopants": {"Nb": {"effective_coordination_number": 5.04, "oxygen_bond_angstrom": 1.949, "share_of_its_oxygens_on_Si": 0.33, "share_of_its_oxygens_on_Hf": 0.76}}, "Si_O_Si_bridges": 42, "oxygens_on_one_Si": 12, "O_O_bonds": 0}, "structure_from_the_learned_potentials": {"cell_angstrom": [10.5, 10.5, 28.0], "elements": "O O Si Si Si O O O Si O O Si O O Si O Si O Si Si O O O O O Si O Si O O O O Si O Si Si O O Si O O O O Si O O O O O O Si O O Si O O O O O O Si O Si O Si Si O O O Si Si O O O O O O O Hf O O Hf O Hf O Hf Hf O Hf O Hf Hf O O Hf O O O Hf O O O O O O Hf O O Hf O O Hf O O Hf O Hf O Hf O Hf Hf Hf O Hf O Hf O O O Hf O O O O O O O O O Hf O O Hf O Nb O O O O Nb Nb O O O Nb O O", "tags": "11100011100110011011101000011110000000100010011110101111001111101011100022111121112122111221121122212221122111211111211112212211121212112211111211111111111111", "positions_angstrom": [[4.288, 9.16, 10.266], [9.674, 3.017, 11.652], [1.051, 6.546, 11.052], [5.177, 0.056, 6.742], [10.236, 8.836, 7.127], [8.065, 0.122, 8.441], [3.659, 4.02, 12.533], [1.863, 10.13, 10.15], [6.404, 0.879, 12.35], [1.141, 4.42, 7.521], [4.697, 5.555, 5.561], [2.426, 4.724, 13.324], [7.968, 0.987, 12.723], [2.021, 5.082, 5.156], [1.091, 3.98, 5.955], [2.106, 7.762, 11.253], [6.172, 9.68, 16.559], [6.965, 6.523, 6.704], [9.112, 10.073, 9.529], [4.837, 4.789, 9.386], [1.163, 6.147, 9.476], [5.476, 10.496, 8.304], [8.23, 6.806, 9.133], [4.266, 1.364, 6.342], [8.49, 2.088, 6.712], [3.159, 6.142, 5.687], [2.283, 10.496, 5.371], [4.998, 0.071, 9.82], [1.483, 5.471, 12.203], [1.44, 2.21, 10.258], [5.248, 6.112, 10.272], [9.384, 10.019, 6.331], [2.674, 8.983, 5.885], [4.204, 9.258, 6.462], [2.622, 1.268, 6.355], [8.585, 3.684, 6.368], [8.774, 4.814, 7.548], [2.877, 6.382, 7.274], [2.314, 1.064, 9.521], [6.706, 0.15, 6.135], [2.934, 7.616, 5.003], [1.292, 8.655, 6.716], [9.766, 0.836, 10.215], [8.154, 0.487, 6.863], [1.854, 2.555, 5.776], [8.468, 9.037, 10.579], [3.244, 4.695, 9.154], [1.625, 8.473, 17.04], [5.214, 3.541, 10.361], [9.471, 7.399, 6.935], [5.132, 3.638, 11.983], [7.084, 4.106, 5.777], [5.012, 7.089, 12.84], [0.128, 1.82, 11.144], [6.214, 0.464, 10.804], [3.103, 9.833, 12.458], [10.009, 3.853, 5.522], [5.543, 4.683, 7.925], [1.589, 3.584, 14.125], [9.998, 6.966, 11.223], [8.562, 7.417, 10.603], [4.986, 3.639, 18.244], [2.831, 9.159, 11.007], [2.164, 1.002, 7.914], [5.939, 6.321, 11.757], [2.068, 5.464, 8.337], [0.367, 1.184, 12.635], [3.869, 1.239, 9.921], [5.672, 2.294, 12.676], [8.352, 6.4, 7.567], [6.032, 5.204, 6.451], [10.206, 9.215, 8.708], [9.335, 3.427, 21.353], [1.83, 10.288, 20.734], [9.464, 2.085, 19.224], [3.198, 3.246, 16.43], [0.459, 2.932, 17.09], [3.139, 8.312, 14.646], [3.272, 8.688, 21.182], [7.331, 6.924, 20.473], [8.772, 5.492, 15.811], [5.787, 7.348, 18.841], [9.914, 8.771, 22.997], [5.886, 3.805, 20.103], [1.86, 1.693, 22.659], [3.041, 1.651, 20.996], [9.082, 9.327, 18.126], [4.949, 5.825, 20.03], [3.59, 4.986, 17.419], [4.089, 3.47, 21.148], [8.647, 1.508, 21.148], [1.668, 10.169, 18.519], [0.249, 8.728, 19.122], [6.771, 4.844, 21.893], [5.924, 10.442, 20.094], [7.686, 9.136, 19.482], [9.726, 7.121, 21.111], [7.173, 7.834, 22.924], [5.897, 6.708, 21.972], [7.928, 2.021, 15.254], [9.84, 10.263, 20.857], [1.465, 3.643, 20.859], [1.941, 8.739, 22.812], [7.951, 0.628, 17.679], [10.237, 7.668, 14.679], [0.586, 7.014, 22.572], [1.684, 6.903, 20.874], [1.913, 1.752, 19.253], [7.424, 4.017, 15.223], [2.532, 5.208, 19.101], [1.853, 5.118, 22.882], [1.707, 2.159, 15.503], [2.656, 0.698, 17.012], [7.105, 7.084, 14.547], [8.637, 5.402, 17.895], [5.64, 0.701, 16.305], [8.68, 5.331, 21.113], [7.763, 9.075, 16.355], [0.523, 3.221, 19.075], [3.162, 1.0, 14.56], [1.268, 7.038, 18.668], [2.984, 5.264, 21.173], [0.472, 3.476, 22.553], [5.634, 4.917, 15.32], [8.343, 8.631, 21.519], [9.856, 1.511, 22.841], [4.322, 1.758, 17.355], [10.248, 5.274, 19.151], [5.631, 9.3, 18.076], [7.34, 10.424, 21.517], [5.009, 6.798, 14.825], [9.876, 5.302, 22.894], [10.433, 0.242, 17.494], [5.357, 8.479, 20.735], [7.659, 4.562, 19.453], [9.55, 7.353, 17.398], [3.902, 6.854, 22.234], [4.268, 0.112, 21.42], [5.69, 10.293, 13.302], [8.632, 3.896, 13.695], [1.61, 7.333, 15.459], [2.899, 8.436, 19.21], [8.199, 3.54, 17.129], [0.648, 10.361, 22.447], [6.155, 4.824, 12.402], [9.121, 1.79, 16.868], [4.535, 6.695, 17.167], [10.282, 1.533, 15.119], [6.73, 2.003, 20.386], [2.958, 5.815, 14.465], [9.287, 2.143, 13.422], [8.596, 7.387, 15.532], [7.118, 6.638, 17.62], [7.396, 6.969, 11.609], [1.713, 5.924, 16.892], [3.993, 9.958, 14.084], [5.336, 8.832, 15.445], [4.487, 1.142, 19.206]]}, "structure_after_r2SCAN": {"cell_angstrom": [10.5, 10.5, 28.0], "elements": "O O Si Si Si O O O Si O O Si O O Si O Si O Si Si O O O O O Si O Si O O O O Si O Si Si O O Si O O O O Si O O O O O O Si O O Si O O O O O O Si O Si O Si Si O O O Si Si O O O O O O O Hf O O Hf O Hf O Hf Hf O Hf O Hf Hf O O Hf O O O Hf O O O O O O Hf O O Hf O O Hf O O Hf O Hf O Hf O Hf Hf Hf O Hf O Hf O O O Hf O O O O O O O O O Hf O O Hf O Nb O O O O Nb Nb O O O Nb O O", "tags": "11100011100110011011101000011110000000100010011110101111001111101011100022111121112122111221121122212221122111211111211112212211121212112211111211111111111111", "positions_angstrom": [[4.248, 9.183, 10.231], [9.566, 3.065, 11.521], [1.005, 6.613, 10.997], [5.177, 0.056, 6.742], [10.236, 8.836, 7.127], [8.065, 0.122, 8.441], [3.607, 4.119, 12.557], [1.822, 10.166, 10.101], [6.333, 0.953, 12.34], [1.141, 4.42, 7.521], [4.697, 5.555, 5.561], [2.341, 4.833, 13.292], [7.899, 1.079, 12.684], [2.021, 5.082, 5.156], [1.091, 3.98, 5.955], [2.046, 7.831, 11.23], [5.955, 9.942, 16.454], [6.965, 6.523, 6.704], [9.113, 10.077, 9.527], [4.822, 4.798, 9.375], [1.157, 6.196, 9.435], [5.476, 10.496, 8.304], [8.184, 6.817, 9.122], [4.266, 1.364, 6.342], [8.49, 2.088, 6.712], [3.159, 6.142, 5.687], [2.283, 10.496, 5.371], [4.964, 0.098, 9.807], [1.436, 5.545, 12.136], [1.407, 2.255, 10.237], [5.218, 6.132, 10.24], [9.384, 10.019, 6.331], [2.674, 8.983, 5.885], [4.204, 9.258, 6.462], [2.622, 1.268, 6.355], [8.585, 3.684, 6.368], [8.774, 4.814, 7.548], [2.877, 6.382, 7.274], [2.286, 1.105, 9.515], [6.706, 0.15, 6.135], [2.934, 7.616, 5.003], [1.292, 8.655, 6.716], [9.774, 0.822, 10.23], [8.154, 0.487, 6.863], [1.854, 2.555, 5.776], [8.427, 9.058, 10.564], [3.228, 4.688, 9.154], [1.369, 8.73, 16.882], [5.18, 3.576, 10.383], [9.471, 7.399, 6.935], [5.064, 3.711, 11.995], [7.084, 4.106, 5.777], [4.872, 7.15, 12.741], [0.086, 1.883, 11.118], [6.163, 0.512, 10.798], [3.052, 9.97, 12.368], [10.009, 3.853, 5.522], [5.543, 4.683, 7.925], [1.426, 3.713, 14.018], [9.949, 6.995, 11.176], [8.505, 7.44, 10.584], [4.702, 3.906, 18.1], [2.79, 9.209, 10.965], [2.164, 1.002, 7.914], [5.867, 6.38, 11.732], [2.068, 5.464, 8.337], [0.311, 1.349, 12.649], [3.842, 1.272, 9.908], [5.6, 2.366, 12.683], [8.352, 6.4, 7.567], [6.032, 5.204, 6.451], [10.206, 9.215, 8.708], [9.073, 3.689, 21.2], [1.567, 10.55, 20.581], [9.237, 2.416, 19.043], [2.966, 3.436, 16.267], [0.256, 3.174, 16.919], [2.956, 8.476, 14.503], [3.009, 8.95, 21.029], [7.065, 7.194, 20.323], [8.547, 5.803, 15.654], [5.483, 7.6, 18.688], [9.651, 9.034, 22.844], [5.623, 4.071, 19.949], [1.597, 1.955, 22.506], [2.778, 1.913, 20.843], [8.846, 9.592, 18.011], [4.682, 6.086, 19.911], [3.287, 5.203, 17.208], [3.826, 3.732, 20.996], [8.384, 1.771, 20.995], [1.435, 10.414, 18.383], [0.014, 8.97, 18.986], [6.508, 5.106, 21.74], [5.667, 10.702, 19.957], [7.443, 9.407, 19.342], [9.464, 7.384, 20.958], [6.91, 8.097, 22.771], [5.635, 6.97, 21.819], [7.729, 2.282, 15.1], [9.578, 10.525, 20.704], [1.202, 3.906, 20.706], [1.678, 9.001, 22.66], [7.722, 0.908, 17.557], [10.037, 7.971, 14.531], [0.324, 7.276, 22.419], [1.421, 7.165, 20.721], [1.668, 2.017, 19.101], [7.297, 4.272, 15.001], [2.265, 5.424, 18.925], [1.59, 5.381, 22.729], [1.497, 2.284, 15.377], [2.44, 0.926, 16.886], [6.893, 7.396, 14.417], [8.356, 5.701, 17.735], [5.413, 0.947, 16.154], [8.417, 5.593, 20.96], [7.534, 9.367, 16.233], [0.317, 3.524, 18.888], [2.996, 1.175, 14.434], [0.998, 7.279, 18.514], [2.721, 5.526, 21.02], [0.209, 3.738, 22.4], [5.502, 5.155, 15.226], [8.08, 8.893, 21.366], [9.593, 1.773, 22.688], [4.101, 2.011, 17.22], [9.981, 5.564, 18.98], [5.392, 9.576, 17.962], [7.077, 10.686, 21.364], [4.82, 6.995, 14.745], [9.614, 5.564, 22.741], [10.207, 0.505, 17.411], [5.094, 8.741, 20.582], [7.383, 4.842, 19.283], [9.298, 7.634, 17.249], [3.639, 7.117, 22.081], [4.005, 0.374, 21.267], [5.601, 10.379, 13.289], [8.667, 4.11, 13.589], [1.381, 7.587, 15.322], [2.671, 8.673, 19.058], [8.004, 3.834, 16.942], [0.385, 10.623, 22.294], [6.109, 4.891, 12.42], [8.906, 2.061, 16.755], [4.268, 6.905, 17.029], [10.064, 1.661, 15.053], [6.478, 2.275, 20.234], [2.824, 5.931, 14.451], [9.174, 2.32, 13.337], [8.387, 7.699, 15.381], [6.853, 6.959, 17.476], [7.331, 7.014, 11.593], [1.415, 6.168, 16.738], [3.86, 10.136, 14.027], [5.091, 9.037, 15.407], [4.241, 1.413, 19.067]]}, "run_times": ["melt and quench of 2 cells with the learned potential PET-MAD, 64 runs (158 atoms): 1,985 to 5,702 s each on 4 vCPUs (AMD EPYC, Intel Xeon).", "r²SCAN relaxation, 128 runs (158 atoms): 85 to 743 s each on 16 vCPUs (AMD EPYC, Intel Xeon).", "HSE06 single point, 4 runs (158 atoms): 402 to 542 s each on 16 vCPUs (AMD EPYC)."]}